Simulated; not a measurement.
{"series": "recombinative desorption, as the cover of the other sites changes (reaction: H* + H* → H₂(g); crystal: Si; face: (001)-2×1; at the two atoms of one dimer (Si–H and Ge–H))", "what_changes": "the cover of the other sites", "about": "These values are gathered from the members' own records, and the series may have further members that aren't given here. A pair of members is compared in the methods that have both. The methods disagree on it if two put it in opposite orders, each by more than any stated margin, and it's otherwise too close to tell if one is within that margin. Signs are counted likewise. A percentage is null where the mean size is within the margin. Agreement between methods doesn't show that they're right.", "quantities": [{"quantity": "the barrier from the lowest earlier minimum on the surface to the saddle, in eV", "methods_and_checks": [{"for": ["Cl", "H"], "about": "Plane-wave PAW DFT on slabs in the DFT code, with no zero-point terms. A learned potential proposed the structures, r²SCAN+rVV10 converged them, and any other method is a single point on those. This sort of step missed our check against measurements. Against 6 measured barriers to the desorption of H₂ from Si, Ge and diamond, and of HCl and HBr from Ge, with zero-point terms added and the lowest of our mechanisms for each, r²SCAN+rVV10 was off by 0.33 eV on average (15% of their mean size), and too high in 4. On the same structures the error was 0.34 eV (15%) in HSE06-D3(BJ), 0.43 eV (19%) in rev-vdW-DF2, 0.49 eV (21%) in RPBE. Of 8 differences over 0.3 eV between those cases, r²SCAN+rVV10 had the right sign in 8, and was off by 0.63 eV (39%) on average. Most of the references rest on desorption peaks with an assumed prefactor, and are uncertain by about 15%. The largest misses, on diamond, are each for one mechanism. RPBE has no dispersion term, so can put a state that dispersion binds, as it does a large adsorbed molecule, far too high. The methods' agreement is therefore also counted without it. A value “on a cluster” is a hybrid's on the slab, corrected to the named method on a cluster that is cut from it, and so isn't independent of that hybrid's."}, {"for": ["none"], "about": "Plane-wave PAW DFT on slabs in the DFT code, with no zero-point terms. A learned potential proposed the structures, r²SCAN+rVV10 converged them, and any other method is a single point on those. This sort of step missed our check against measurements. Against 6 measured barriers to the desorption of H₂ from Si, Ge and diamond, and of HCl and HBr from Ge, with zero-point terms added and the lowest of our mechanisms for each, r²SCAN+rVV10 was off by 0.33 eV on average (15% of their mean size), and too high in 4. On the same structures the error was 0.34 eV (15%) in HSE06-D3(BJ), 0.43 eV (19%) in rev-vdW-DF2, 0.49 eV (21%) in RPBE. Of 8 differences over 0.3 eV between those cases, r²SCAN+rVV10 had the right sign in 8, and was off by 0.63 eV (39%) on average. Most of the references rest on desorption peaks with an assumed prefactor, and are uncertain by about 15%. The largest misses, on diamond, are each for one mechanism. RPBE has no dispersion term, so can put a state that dispersion binds, as it does a large adsorbed molecule, far too high. The methods' agreement is therefore also counted without it."}], "members": [{"member": "Cl", "note": "Its own record lists a doubt.", "r²SCAN+rVV10": 2.25, "CCSD(T) on a cluster": 2.51, "HSE06-D3(BJ)": 2.25, "rev-vdW-DF2": 2.03, "RPBE": 2.06, "ωB97M-V": 2.5}, {"member": "H", "note": "Its own record lists a doubt.", "r²SCAN+rVV10": 2.28, "CCSD(T) on a cluster": 2.54, "HSE06-D3(BJ)": 2.28, "rev-vdW-DF2": 2.07, "RPBE": 2.09, "ωB97M-V": 2.53}, {"member": "none", "note": "Its own record lists a doubt.", "r²SCAN+rVV10": 2.04, "HSE06-D3(BJ)": 2.03, "rev-vdW-DF2": 1.83, "RPBE": 1.83}], "agreement": {"margin": 0.03, "all methods but CCSD(T) on a cluster and RPBE": {"on_each_member's_sign": {"agree": 3, "disagree": 0}, "on_each_pair's_order": {"agree": 2, "disagree": 0, "too_close_to_tell": 1}}, "all methods": {"on_each_member's_sign": {"agree": 3, "disagree": 0}, "on_each_pair's_order": {"agree": 2, "disagree": 0, "too_close_to_tell": 1}}, "HSE06-D3(BJ) against r²SCAN+rVV10": {"on_each_member's_sign": {"agree": 3, "disagree": 0}, "on_each_pair's_order": {"agree": 2, "disagree": 0, "too_close_to_tell": 1}, "mean_difference": -0.00333, "mean_absolute_difference_as_percent_of_the_mean_size": 0.2, "mean_absolute_difference_in_changes_between_members_as_percent_of_their_mean_size": 4.2}, "rev-vdW-DF2 against r²SCAN+rVV10": {"on_each_member's_sign": {"agree": 3, "disagree": 0}, "on_each_pair's_order": {"agree": 2, "disagree": 0, "too_close_to_tell": 1}, "mean_difference": -0.213, "mean_absolute_difference_as_percent_of_the_mean_size": 9.7, "mean_absolute_difference_in_changes_between_members_as_percent_of_their_mean_size": 4.2}, "ωB97M-V against r²SCAN+rVV10": {"on_each_member's_sign": {"agree": 2, "disagree": 0}, "on_each_pair's_order": {"agree": 0, "disagree": 0, "too_close_to_tell": 1}, "mean_difference": 0.25, "mean_absolute_difference_as_percent_of_the_mean_size": 11.0, "mean_absolute_difference_in_changes_between_members_as_percent_of_their_mean_size": null}, "RPBE against r²SCAN+rVV10": {"on_each_member's_sign": {"agree": 3, "disagree": 0}, "on_each_pair's_order": {"agree": 2, "disagree": 0, "too_close_to_tell": 1}, "mean_difference": -0.197, "mean_absolute_difference_as_percent_of_the_mean_size": 9.0, "mean_absolute_difference_in_changes_between_members_as_percent_of_their_mean_size": 8.3}, "CCSD(T) on a cluster against r²SCAN+rVV10": {"on_each_member's_sign": {"agree": 2, "disagree": 0}, "on_each_pair's_order": {"agree": 0, "disagree": 0, "too_close_to_tell": 1}, "mean_difference": 0.26, "mean_absolute_difference_as_percent_of_the_mean_size": 11.5, "mean_absolute_difference_in_changes_between_members_as_percent_of_their_mean_size": null}}}, {"quantity": "the largest rise on the whole way from the reactants to the products, any desorption included, in eV", "methods_and_checks": [{"for": ["Cl", "H"], "about": "Plane-wave PAW DFT on slabs in the DFT code, with no zero-point terms. A learned potential proposed the structures, r²SCAN+rVV10 converged them, and any other method is a single point on those. This sort of step missed our check against measurements. Against 6 measured barriers to the desorption of H₂ from Si, Ge and diamond, and of HCl and HBr from Ge, with zero-point terms added and the lowest of our mechanisms for each, r²SCAN+rVV10 was off by 0.33 eV on average (15% of their mean size), and too high in 4. On the same structures the error was 0.34 eV (15%) in HSE06-D3(BJ), 0.43 eV (19%) in rev-vdW-DF2, 0.49 eV (21%) in RPBE. Of 8 differences over 0.3 eV between those cases, r²SCAN+rVV10 had the right sign in 8, and was off by 0.63 eV (39%) on average. Most of the references rest on desorption peaks with an assumed prefactor, and are uncertain by about 15%. The largest misses, on diamond, are each for one mechanism. RPBE has no dispersion term, so can put a state that dispersion binds, as it does a large adsorbed molecule, far too high. The methods' agreement is therefore also counted without it. A value “on a cluster” is a hybrid's on the slab, corrected to the named method on a cluster that is cut from it, and so isn't independent of that hybrid's."}, {"for": ["none"], "about": "Plane-wave PAW DFT on slabs in the DFT code, with no zero-point terms. A learned potential proposed the structures, r²SCAN+rVV10 converged them, and any other method is a single point on those. This sort of step missed our check against measurements. Against 6 measured barriers to the desorption of H₂ from Si, Ge and diamond, and of HCl and HBr from Ge, with zero-point terms added and the lowest of our mechanisms for each, r²SCAN+rVV10 was off by 0.33 eV on average (15% of their mean size), and too high in 4. On the same structures the error was 0.34 eV (15%) in HSE06-D3(BJ), 0.43 eV (19%) in rev-vdW-DF2, 0.49 eV (21%) in RPBE. Of 8 differences over 0.3 eV between those cases, r²SCAN+rVV10 had the right sign in 8, and was off by 0.63 eV (39%) on average. Most of the references rest on desorption peaks with an assumed prefactor, and are uncertain by about 15%. The largest misses, on diamond, are each for one mechanism. RPBE has no dispersion term, so can put a state that dispersion binds, as it does a large adsorbed molecule, far too high. The methods' agreement is therefore also counted without it."}], "members": [{"member": "Cl", "note": "Its own record lists a doubt.", "r²SCAN+rVV10": 2.25, "CCSD(T) on a cluster": 2.51, "HSE06-D3(BJ)": 2.25, "rev-vdW-DF2": 2.03, "RPBE": 2.06, "ωB97M-V": 2.5}, {"member": "H", "note": "Its own record lists a doubt.", "r²SCAN+rVV10": 2.28, "CCSD(T) on a cluster": 2.54, "HSE06-D3(BJ)": 2.28, "rev-vdW-DF2": 2.07, "RPBE": 2.09, "ωB97M-V": 2.53}, {"member": "none", "note": "Its own record lists a doubt.", "r²SCAN+rVV10": 2.04, "HSE06-D3(BJ)": 2.03, "rev-vdW-DF2": 1.83, "RPBE": 1.83}], "agreement": {"margin": 0.03, "all methods but CCSD(T) on a cluster and RPBE": {"on_each_member's_sign": {"agree": 3, "disagree": 0}, "on_each_pair's_order": {"agree": 2, "disagree": 0, "too_close_to_tell": 1}}, "all methods": {"on_each_member's_sign": {"agree": 3, "disagree": 0}, "on_each_pair's_order": {"agree": 2, "disagree": 0, "too_close_to_tell": 1}}, "HSE06-D3(BJ) against r²SCAN+rVV10": {"on_each_member's_sign": {"agree": 3, "disagree": 0}, "on_each_pair's_order": {"agree": 2, "disagree": 0, "too_close_to_tell": 1}, "mean_difference": -0.00333, "mean_absolute_difference_as_percent_of_the_mean_size": 0.2, "mean_absolute_difference_in_changes_between_members_as_percent_of_their_mean_size": 4.2}, "rev-vdW-DF2 against r²SCAN+rVV10": {"on_each_member's_sign": {"agree": 3, "disagree": 0}, "on_each_pair's_order": {"agree": 2, "disagree": 0, "too_close_to_tell": 1}, "mean_difference": -0.213, "mean_absolute_difference_as_percent_of_the_mean_size": 9.7, "mean_absolute_difference_in_changes_between_members_as_percent_of_their_mean_size": 4.2}, "ωB97M-V against r²SCAN+rVV10": {"on_each_member's_sign": {"agree": 2, "disagree": 0}, "on_each_pair's_order": {"agree": 0, "disagree": 0, "too_close_to_tell": 1}, "mean_difference": 0.25, "mean_absolute_difference_as_percent_of_the_mean_size": 11.0, "mean_absolute_difference_in_changes_between_members_as_percent_of_their_mean_size": null}, "RPBE against r²SCAN+rVV10": {"on_each_member's_sign": {"agree": 3, "disagree": 0}, "on_each_pair's_order": {"agree": 2, "disagree": 0, "too_close_to_tell": 1}, "mean_difference": -0.197, "mean_absolute_difference_as_percent_of_the_mean_size": 9.0, "mean_absolute_difference_in_changes_between_members_as_percent_of_their_mean_size": 8.3}, "CCSD(T) on a cluster against r²SCAN+rVV10": {"on_each_member's_sign": {"agree": 2, "disagree": 0}, "on_each_pair's_order": {"agree": 0, "disagree": 0, "too_close_to_tell": 1}, "mean_difference": 0.26, "mean_absolute_difference_as_percent_of_the_mean_size": 11.5, "mean_absolute_difference_in_changes_between_members_as_percent_of_their_mean_size": null}}}, {"quantity": "the reaction energy, in eV", "methods_and_checks": [{"for": ["Cl", "H"], "about": "Plane-wave PAW DFT on slabs in the DFT code, with no zero-point terms. A learned potential proposed the structures, r²SCAN+rVV10 converged them, and any other method is a single point on those. This sort of step missed our check against measurements. Against 6 measured barriers to the desorption of H₂ from Si, Ge and diamond, and of HCl and HBr from Ge, with zero-point terms added and the lowest of our mechanisms for each, r²SCAN+rVV10 was off by 0.33 eV on average (15% of their mean size), and too high in 4. On the same structures the error was 0.34 eV (15%) in HSE06-D3(BJ), 0.43 eV (19%) in rev-vdW-DF2, 0.49 eV (21%) in RPBE. Of 8 differences over 0.3 eV between those cases, r²SCAN+rVV10 had the right sign in 8, and was off by 0.63 eV (39%) on average. Most of the references rest on desorption peaks with an assumed prefactor, and are uncertain by about 15%. The largest misses, on diamond, are each for one mechanism. RPBE has no dispersion term, so can put a state that dispersion binds, as it does a large adsorbed molecule, far too high. The methods' agreement is therefore also counted without it. A value “on a cluster” is a hybrid's on the slab, corrected to the named method on a cluster that is cut from it, and so isn't independent of that hybrid's."}, {"for": ["none"], "about": "Plane-wave PAW DFT on slabs in the DFT code, with no zero-point terms. A learned potential proposed the structures, r²SCAN+rVV10 converged them, and any other method is a single point on those. This sort of step missed our check against measurements. Against 6 measured barriers to the desorption of H₂ from Si, Ge and diamond, and of HCl and HBr from Ge, with zero-point terms added and the lowest of our mechanisms for each, r²SCAN+rVV10 was off by 0.33 eV on average (15% of their mean size), and too high in 4. On the same structures the error was 0.34 eV (15%) in HSE06-D3(BJ), 0.43 eV (19%) in rev-vdW-DF2, 0.49 eV (21%) in RPBE. Of 8 differences over 0.3 eV between those cases, r²SCAN+rVV10 had the right sign in 8, and was off by 0.63 eV (39%) on average. Most of the references rest on desorption peaks with an assumed prefactor, and are uncertain by about 15%. The largest misses, on diamond, are each for one mechanism. RPBE has no dispersion term, so can put a state that dispersion binds, as it does a large adsorbed molecule, far too high. The methods' agreement is therefore also counted without it."}], "members": [{"member": "Cl", "note": "Its own record lists a doubt.", "r²SCAN+rVV10": 1.88, "CCSD(T) on a cluster": 1.95, "HSE06-D3(BJ)": 1.86, "rev-vdW-DF2": 1.54, "RPBE": 1.39, "ωB97M-V": 2.02}, {"member": "H", "note": "Its own record lists a doubt.", "r²SCAN+rVV10": 1.84, "CCSD(T) on a cluster": 1.92, "HSE06-D3(BJ)": 1.83, "rev-vdW-DF2": 1.52, "RPBE": 1.39, "ωB97M-V": 2.0}, {"member": "none", "note": "Its own record lists a doubt.", "r²SCAN+rVV10": 1.66, "HSE06-D3(BJ)": 1.62, "rev-vdW-DF2": 1.33, "RPBE": 1.17}], "agreement": {"margin": 0.03, "all methods but CCSD(T) on a cluster and RPBE": {"on_each_member's_sign": {"agree": 3, "disagree": 0}, "on_each_pair's_order": {"agree": 2, "disagree": 0, "too_close_to_tell": 1}}, "all methods": {"on_each_member's_sign": {"agree": 3, "disagree": 0}, "on_each_pair's_order": {"agree": 2, "disagree": 0, "too_close_to_tell": 1}}, "HSE06-D3(BJ) against r²SCAN+rVV10": {"on_each_member's_sign": {"agree": 3, "disagree": 0}, "on_each_pair's_order": {"agree": 2, "disagree": 0, "too_close_to_tell": 1}, "mean_difference": -0.0233, "mean_absolute_difference_as_percent_of_the_mean_size": 1.3, "mean_absolute_difference_in_changes_between_members_as_percent_of_their_mean_size": 13.6}, "rev-vdW-DF2 against r²SCAN+rVV10": {"on_each_member's_sign": {"agree": 3, "disagree": 0}, "on_each_pair's_order": {"agree": 2, "disagree": 0, "too_close_to_tell": 1}, "mean_difference": -0.33, "mean_absolute_difference_as_percent_of_the_mean_size": 18.4, "mean_absolute_difference_in_changes_between_members_as_percent_of_their_mean_size": 9.1}, "ωB97M-V against r²SCAN+rVV10": {"on_each_member's_sign": {"agree": 2, "disagree": 0}, "on_each_pair's_order": {"agree": 0, "disagree": 0, "too_close_to_tell": 1}, "mean_difference": 0.15, "mean_absolute_difference_as_percent_of_the_mean_size": 8.1, "mean_absolute_difference_in_changes_between_members_as_percent_of_their_mean_size": 50.0}, "RPBE against r²SCAN+rVV10": {"on_each_member's_sign": {"agree": 3, "disagree": 0}, "on_each_pair's_order": {"agree": 2, "disagree": 0, "too_close_to_tell": 1}, "mean_difference": -0.477, "mean_absolute_difference_as_percent_of_the_mean_size": 26.6, "mean_absolute_difference_in_changes_between_members_as_percent_of_their_mean_size": 18.2}, "CCSD(T) on a cluster against r²SCAN+rVV10": {"on_each_member's_sign": {"agree": 2, "disagree": 0}, "on_each_pair's_order": {"agree": 0, "disagree": 0, "too_close_to_tell": 1}, "mean_difference": 0.075, "mean_absolute_difference_as_percent_of_the_mean_size": 4.0, "mean_absolute_difference_in_changes_between_members_as_percent_of_their_mean_size": 25.0}}}]}